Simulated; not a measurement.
{"formula": "K2Mn2C12O12·2H2O", "space_group": "P2_1/c", "property": "relaxed structure and formation energy", "method": {"name": "r²SCAN+rVV10", "program": "dft", "known_error": "On molecular and organic crystals with hydrogen in our tests, none with a Hubbard U, it put 14 formation energies 0.1 eV per atom below their measured enthalpies, and made volumes 5% too small, on average. Its competing phases and elements may have used any of our builds. Put on one zero, their energies agreed within 0.13 meV per atom in nine of ten, but about one magnetic run in fifty ended in another state."}, "notes": ["The hull is built from a list of measured and predicted phases of these elements, in the same method. Most of those were relaxed by a learned potential and then loosely by DFT, which in a few left the potential's cell as it was.", "In our tests the cohesive energies of 22 transition metals missed by 0.4 eV per atom on average, and a compound carries its elements' errors in proportion.", "A label such as H1 counts that element's sites, in the structure's order.", "Our list of phases has no other structure of this formula, so none was compared.", "Without a U, the gap in r²SCAN+rVV10 of a compound with moments on an open d shell can be several times too narrow.", "r²SCAN+rVV10 can choose the wrong magnetic order, or give one to a crystal that really has none."], "structure": {"cell": {"a": 8.354, "b": 10.812, "c": 9.303, "beta": 118.49}, "sites": [["K", "4e", 0.1153, 0.1746, 0.1238], ["Mn", "4e", 0.4161, 0.5967, 0.6825], ["H", "4e", 0.3724, 0.1132, 0.4796], ["H", "4e", 0.4154, 0.2522, 0.524], ["C", "4e", 0.0529, 0.5618, 0.9], ["C", "4e", 0.1162, 0.6167, 0.7872], ["C", "4e", 0.1212, 0.0108, 0.6685], ["C", "4e", 0.173, 0.5536, 0.0674], ["C", "4e", 0.2441, 0.0314, 0.8487], ["C", "4e", 0.3443, 0.6286, 0.1325], ["O", "4e", 0.0355, 0.7067, 0.7002], ["O", "4e", 0.2051, 0.522, 0.4479], ["O", "4e", 0.2473, 0.5557, 0.7873], ["O", "4e", 0.3242, 0.7346, 0.0702], ["O", "4e", 0.3733, 0.1074, 0.8873], ["O", "4e", 0.3879, 0.1744, 0.5615], ["O", "4e", 0.4938, 0.587, 0.2417]], "relaxed_in": "r²SCAN+rVV10", "before_relaxation": {"source": "a measured one from the Crystallography Open Database", "space_group": "P2_1/c", "cell": {"a": 8.484, "b": 11.061, "c": 9.32, "beta": 118.7}, "sites": [["K", "4e", 0.1085, 0.1686, 0.1235], ["Mn", "4e", 0.4139, 0.5981, 0.6854], ["H", "4e", 0.4, 0.124, 0.504], ["H", "4e", 0.429, 0.244, 0.542], ["C", "4e", 0.0483, 0.5614, 0.8975], ["C", "4e", 0.1028, 0.6191, 0.7802], ["C", "4e", 0.1239, 0.0114, 0.6666], ["C", "4e", 0.1709, 0.5519, 0.0639], ["C", "4e", 0.2512, 0.03, 0.8488], ["C", "4e", 0.3416, 0.6258, 0.126], ["O", "4e", 0.0195, 0.7072, 0.6986], ["O", "4e", 0.2135, 0.5228, 0.447], ["O", "4e", 0.2296, 0.5613, 0.7731], ["O", "4e", 0.3178, 0.7331, 0.0756], ["O", "4e", 0.38, 0.1027, 0.8875], ["O", "4e", 0.4019, 0.1794, 0.5637], ["O", "4e", 0.4925, 0.5803, 0.2201]]}}, "values": {"formation_energy_eV_per_atom": -1.139, "energy_above_hull_meV_per_atom": 127, "cohesive_energy_eV_per_atom": 5.57, "band_gap_eV": 1.73, "gap_is_direct": false, "least_direct_gap_eV": 1.75, "density_g_per_cm3": 2.52, "volume_Å3_per_atom": 10.86, "magnetic_order": "antiferromagnetic", "kind_of_order_is_decided_in_this_method": true, "net_moment_μB_per_formula_unit": 0.0, "dimensions_of_bonding": 3, "is_polar": false, "nearest_neighbours_Å": {"H–O": 0.97, "C–O": 1.24, "C–C": 1.39, "Mn–O": 2.06, "K–O": 2.68}, "neighbours": {"K": "9 O at 2.68 to 3.37 Å and 5 C at 3.14 to 3.50 Å [2 more C at 3.57 to 3.67 Å]", "Mn": "6 O at 2.06 to 2.31 Å [MnO₆ octahedron, uneven bonds, angles 82 to 105°]", "H1": "1 O at 0.97 Å, facing 1 O at 2.42 Å (O–H···O 161°)", "H2": "1 O at 0.98 Å, facing 1 O at 1.90 Å (O–H···O 157°)", "C1": "3 C (1 at 1.39, 1 at 1.40 and 1 at 1.50 Å) and 1 K at 3.14 Å", "C2, C5 and C6": "2 O at 1.24 to 1.28 Å (124 to 127° apart) and 1 C at 1.50 to 1.51 Å", "C3 and C4": "3 C at 1.39 to 1.51 Å", "O1": "1 C at 1.24 Å and 2 K at 2.68 and 2.81 Å", "O2": "1 C at 1.26 Å, 1 Mn at 2.20 Å (C–O–Mn 122°) and 2 K at 2.94 and 2.99 Å", "O3 and O7": "1 C at 1.26 to 1.28 Å, 1 Mn at 2.11 to 2.12 Å (C–O–Mn 131°) and 1 K at 2.85 to 3.04 Å", "O4": "1 C at 1.26 Å and 1 Mn at 2.06 Å (C–O–Mn 130°)", "O5": "1 C at 1.26 Å, 1 Mn at 2.15 Å (C–O–Mn 126°) and 1 K at 3.34 Å", "O6": "2 H at 0.97 and 0.98 Å (106° apart), 1 Mn at 2.31 Å and 1 K at 3.07 Å"}, "shortest_distances_of_other_pairs_Å": {"K–Mn": 3.73}, "lowest_mixture_of_other_formulas": [{"formula": "KHCO3", "space_group": "P-1", "share_of_atoms": 0.353, "formation_energy_eV_per_atom": -1.664, "structure_is_from": "the Materials Project"}, {"formula": "MnCO3", "space_group": "R-3c", "share_of_atoms": 0.294, "formation_energy_eV_per_atom": -1.782, "structure_is_from": "the Materials Project"}, {"formula": "C", "share_of_atoms": 0.221}, {"formula": "H2O", "space_group": "R-3", "share_of_atoms": 0.088, "formation_energy_eV_per_atom": -1.067, "structure_is_from": "the Materials Project"}, {"formula": "CO2", "space_group": "Pa-3", "share_of_atoms": 0.044, "formation_energy_eV_per_atom": -1.384, "structure_is_from": "the Materials Project"}], "energy_above_that_mixture_meV_per_atom": 127}, "measured": ["Measured at 180 K: a = 8.484 Å, b = 11.061 Å, c = 9.320 Å and β = 118.70° (Inorganic Chemistry, 2010; COD 4315303). The relaxed volume is 3.7% smaller. In the measured cell, the relaxed fractional coordinates put every atom but H within 0.21 Å of its measured place, and every H within 0.27 Å. A measured place of H is often rough, above all where it was found with X-rays, which hardly see H and put it too near the atom that it is bonded to."], "notes_on_the_results": {"notes": ["DFT reaches this structure both by itself and after a learned potential has taken the relaxation's first steps. No distortion of lower symmetry was looked for, except any that an order of spins or orbitals brings, so the crystal may be unstable against one.", "The formation energy is relative to bcc K, antiferromagnetic δ-Mn (lower in r²SCAN+rVV10 than its usual form), H₂ molecules, graphite and O₂ molecules.", "The band gap is indirect, from Γ to the zone-boundary point k = (0.5, 0.5, 0). The least direct gap lies at the zone-boundary point k = (0.5, 0.5, 0). Here k is in the reciprocal axes of the conventional cell."]}, "run_times": {"relaxation_and_ground_state": ["The learned potential PET-OMat, first guess at the structure, which DFT may not use (68 atoms): 26 s on 4 vCPUs (AMD EPYC).", "r²SCAN+rVV10 single point, 21 runs (spin-polarised): from 12 s (68 atoms, 12 k-points, light settings) to 1.7 min (68 atoms, 60 k-points) on 16 vCPUs (AMD EPYC), summing to 9.3 min.", "r²SCAN+rVV10 relaxation, 2 runs (68 atoms, spin-polarised): 53 s (12 k-points, 10 steps) and 69 s (16 k-points, 11 steps) on 16 vCPUs (AMD EPYC).", "r²SCAN+rVV10 single point with band energies, 2 runs (68 atoms, 60 k-points, spin-polarised): 1.9 min (bands at 37 k-points) and 2.3 min (bands at 69 k-points) on 16 vCPUs (AMD EPYC).", "Together these used 4.2 vCPU-hours."]}}